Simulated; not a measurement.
{"material": "amorphous SiO₂/largely crystalline HfO₂ with an oxide layer of Hg, at 10.9×10¹⁴ cations/cm²", "family": "thinner and thicker dipole layers between amorphous silica and largely crystalline hafnia", "design": {"dopant": "Hg", "codopant": null, "share": 50, "cations": 12}, "added_cations_1e14_per_cm2": {"Hg": 10.88}, "method": "Learned potentials made this structure. NEP89 quenched the two films, and PET-MAD relaxed them, and then, with every mass set to 25 u, melted the middle of the stack at 5000 K, held it at 3200 K for 4.5 ps, cooled it to 1400 K in 9 ps and then to 100 K, and relaxed it. r²SCAN at 500 eV (PAW, Γ point, dipole correction) then relaxed it for up to 12 steps, towards 0.12 eV/Å. Atoms tagged 0 stayed where the potentials put them, and those tagged 2 moved as one body. The undoped stacks' and crystalline oxides' values were calculated beforehand in the DFT code, with the same PAW files. A threshold shift is the vacuum step of a blank, which is the same stack with a layer of HfO₂, less this stack's. The blank's layer has as many cations as this one. What HSE06 adds to the blank is taken from a blank with eight. No cell was tested for whether bonds still join the silica to the hafnia.", "check_against_measurements": "At this dose the method failed its check. With La, Al and Y, mean shifts from the blank were 0.37 V off, where predicting no shift gives 0.29, though the three came out in the measured order. From the stack with no layer, which wasn't the check's zero, they were 0.20 V off. The measured values were interpolated or scaled from other doses, and the other elements and quantities are unchecked at this one. No measured shift was compared for Hg.", "limits": "There is no silicon channel, gate metal or fixed charge, and the layer was put at the interface by hand. The potentials have no explicit long-range electrostatics. PET-MAD's energies favour large dipoles more than r²SCAN's do, so it probably exaggerates differences between layers. The slab's free faces can set its gap. The melt's height is fixed by an assumed volume for each oxide, which the added thickness mostly repeats.", "note": "This is one small glass. Its step scatters from glass to glass by 0.6 to 1.2 V, depending on the layer, so only the mean of many is a prediction. A state's shares are as the DFT code divides it among the atoms, and another division would give other shares.", "zero_of_the_shifts": "The blank only adds HfO₂ to HfO₂, which should shift nothing, yet its vacuum step lies 0.41 ± 0.05 V from that of the stack with no layer, for an unknown cause. So the zero of these shifts is unsure by about that much, and those from the blank were mostly more negative than the measured ones.", "r2SCAN": {"vacuum_step_hafnia_less_silica_eV": -0.758, "slab_gap_eV": 0.923, "highest_filled_state_shares": {"O": 0.92, "Si": 0.0, "Hf": 0.02, "Hg": 0.05}, "lowest_empty_state_shares": {"O": 0.42, "Si": 0.01, "Hf": 0.02, "Hg": 0.55}, "threshold_shift_V": -1.046, "largest_force_left_eV_per_angstrom": 0.233, "dopants": {"Hg": {"effective_coordination_number": 2.33, "oxygen_bond_angstrom": 2.1, "share_of_its_oxygens_on_Si": 0.39, "share_of_its_oxygens_on_Hf": 0.7}}, "Si_O_Si_bridges": 42, "oxygens_on_one_Si": 12, "O_O_bonds": 1}, "structure_from_the_learned_potentials": {"cell_angstrom": [10.5, 10.5, 30.0], "elements": "O O Si O O O O Si O O O Si O O O Si O Si Si O O O O O O O Si O Si Si O O O Si O O Si O Si O Si O O O O Si O O Si O Si O O O O Si O O Si O O Si Si O O Si Si O Si Si O O O O Hf O O O O O O O O O Hf Hf O Hf Hf O O Hf O Hf O O O Hf O Hf Hf O O O O O O Hf Hf O O O Hf Hf O O Hf O Hf O O Hf O O O Hf O O O O Hf Hf O Hf O O O Hf O O O O Hf Hf Hg Hg O O O Hg Hg Hg O Hg Hg Hg Hg O O Hg O O O O Hg O Hg O", "tags": "100010011000011001001011001001101010111110011001111100111000010011110011221211122212221211122112112121212221221112121211222212211112221121112121111111111111111111111111", "positions_angstrom": [[6.456, 9.112, 9.796], [10.329, 9.98, 5.359], [3.38, 1.358, 6.062], [6.757, 5.049, 8.256], [0.396, 9.384, 10.096], [6.169, 8.656, 5.559], [4.841, 9.188, 7.741], [3.815, 8.546, 11.8], [5.544, 5.018, 13.028], [3.032, 5.545, 5.134], [8.821, 7.913, 5.435], [7.364, 7.682, 6.102], [7.902, 3.769, 6.287], [8.582, 7.468, 9.97], [9.05, 10.48, 11.444], [0.332, 0.782, 6.177], [10.494, 8.426, 7.467], [4.079, 2.098, 9.088], [10.331, 9.633, 8.556], [9.469, 2.91, 8.283], [9.203, 4.865, 10.373], [4.723, 3.605, 8.883], [5.598, 5.541, 10.441], [5.071, 0.855, 9.488], [10.488, 4.592, 6.579], [1.016, 7.548, 5.168], [10.134, 3.756, 9.58], [3.54, 8.05, 5.796], [9.413, 3.357, 6.722], [5.973, 6.137, 11.9], [0.088, 9.582, 13.353], [0.295, 0.471, 7.781], [0.266, 2.736, 10.68], [10.304, 8.426, 5.837], [5.013, 7.428, 12.0], [1.853, 0.997, 5.742], [1.325, 6.649, 12.363], [7.617, 6.234, 12.012], [1.663, 2.091, 11.255], [6.519, 9.825, 16.38], [0.063, 10.021, 11.663], [9.912, 2.078, 5.855], [6.963, 6.157, 5.799], [6.902, 3.178, 10.233], [0.868, 4.653, 9.04], [3.625, 4.202, 5.9], [1.872, 6.428, 7.299], [2.326, 7.843, 11.83], [7.792, 8.563, 9.083], [3.913, 9.131, 10.273], [6.047, 4.313, 9.5], [1.295, 0.58, 11.682], [3.558, 1.579, 7.669], [3.666, 2.724, 5.21], [2.862, 2.212, 10.172], [5.039, 9.724, 9.283], [1.142, 0.142, 15.693], [4.324, 0.111, 5.595], [2.386, 6.914, 5.816], [5.187, 4.408, 6.267], [7.48, 7.823, 7.702], [8.955, 6.353, 11.055], [4.714, 9.126, 6.14], [2.556, 3.998, 7.123], [0.275, 8.192, 15.686], [10.489, 9.689, 15.024], [7.93, 10.417, 16.857], [3.852, 0.355, 15.654], [6.7, 4.818, 6.644], [1.29, 4.928, 7.535], [1.737, 5.192, 11.775], [8.726, 9.82, 8.739], [6.393, 5.666, 24.802], [1.143, 8.42, 23.041], [2.54, 8.441, 19.344], [1.134, 5.693, 22.85], [1.51, 6.635, 13.958], [7.117, 5.296, 16.067], [8.664, 7.72, 20.338], [4.647, 8.422, 23.03], [4.645, 0.447, 22.844], [6.393, 0.416, 24.797], [6.305, 9.756, 21.106], [2.89, 5.668, 24.796], [9.895, 9.54, 23.339], [8.141, 1.703, 24.434], [2.865, 4.398, 21.231], [8.142, 6.952, 24.432], [1.172, 0.499, 20.741], [2.978, 1.56, 20.917], [1.3, 10.144, 18.929], [4.643, 1.705, 24.428], [4.641, 3.171, 23.039], [2.575, 0.194, 17.232], [6.207, 6.766, 20.285], [9.892, 8.105, 24.866], [2.577, 2.129, 17.762], [5.337, 9.59, 14.714], [6.39, 8.108, 24.853], [4.76, 5.568, 20.691], [4.642, 6.957, 24.423], [5.042, 1.86, 19.54], [6.39, 2.857, 24.863], [9.924, 9.998, 21.177], [1.138, 3.168, 23.038], [9.89, 5.663, 24.802], [8.149, 8.417, 23.041], [7.892, 5.736, 20.642], [9.888, 4.287, 23.332], [9.889, 2.855, 24.859], [2.799, 5.578, 16.372], [7.773, 1.344, 19.854], [6.673, 2.567, 18.66], [2.889, 4.288, 23.332], [4.574, 4.33, 19.128], [2.896, 8.107, 24.853], [8.142, 9.957, 20.263], [9.896, 0.415, 24.81], [4.553, 0.25, 20.598], [0.829, 7.369, 19.571], [2.89, 2.856, 24.858], [2.896, 9.54, 23.328], [8.148, 0.441, 22.854], [4.644, 5.692, 22.846], [7.806, 1.512, 17.223], [1.141, 1.704, 24.43], [2.897, 0.416, 24.795], [3.185, 6.851, 20.38], [6.42, 4.408, 21.279], [5.783, 3.006, 16.842], [3.012, 3.048, 19.544], [6.393, 4.289, 23.333], [8.139, 3.164, 23.039], [1.14, 6.954, 24.43], [8.627, 6.96, 19.085], [1.64, 4.588, 19.008], [8.14, 5.692, 22.85], [1.279, 5.713, 20.619], [6.068, 0.903, 13.92], [3.94, 9.978, 18.822], [1.138, 0.445, 22.85], [8.665, 2.858, 13.788], [6.399, 9.54, 23.328], [2.426, 7.343, 15.601], [3.569, 4.806, 12.528], [7.073, 6.94, 14.956], [2.801, 9.562, 21.152], [9.04, 10.202, 15.615], [9.911, 4.945, 21.105], [7.033, 2.699, 15.163], [3.028, 1.257, 13.99], [7.775, 3.139, 12.013], [10.254, 6.854, 11.887], [1.066, 4.099, 16.969], [4.462, 4.49, 16.62], [0.227, 3.195, 14.568], [10.06, 7.909, 17.699], [2.195, 2.673, 12.713], [0.828, 2.291, 20.026], [9.607, 3.105, 19.476], [4.057, 9.662, 12.929], [8.46, 9.669, 18.242], [4.158, 7.95, 15.09], [7.884, 4.201, 19.055], [7.575, 0.24, 12.754], [6.856, 8.577, 13.868], [9.035, 4.93, 16.745], [2.47, 8.464, 17.312]]}, "structure_after_r2SCAN": {"cell_angstrom": [10.5, 10.5, 30.0], "elements": "O O Si O O O O Si O O O Si O O O Si O Si Si O O O O O O O Si O Si Si O O O Si O O Si O Si O Si O O O O Si O O Si O Si O O O O Si O O Si O O Si Si O O Si Si O Si Si O O O O Hf O O O O O O O O O Hf Hf O Hf Hf O O Hf O Hf O O O Hf O Hf Hf O O O O O O Hf Hf O O O Hf Hf O O Hf O Hf O O Hf O O O Hf O O O O Hf Hf O Hf O O O Hf O O O O Hf Hf Hg Hg O O O Hg Hg Hg O Hg Hg Hg Hg O O Hg O O O O Hg O Hg O", "tags": "100010011000011001001011001001101010111110011001111100111000010011110011221211122212221211122112112121212221221112121211222212211112221121112121111111111111111111111111", "positions_angstrom": [[6.442, 9.16, 9.788], [10.329, 9.98, 5.359], [3.38, 1.358, 6.062], [6.757, 5.049, 8.256], [0.416, 9.333, 10.062], [6.169, 8.656, 5.559], [4.841, 9.188, 7.741], [3.832, 8.472, 11.699], [5.597, 5.038, 13.068], [3.032, 5.545, 5.134], [8.821, 7.913, 5.435], [7.364, 7.682, 6.102], [7.902, 3.769, 6.287], [8.537, 7.514, 9.972], [9.139, 10.695, 11.316], [0.332, 0.782, 6.177], [10.494, 8.426, 7.467], [4.059, 2.107, 9.088], [10.331, 9.633, 8.556], [9.469, 2.91, 8.283], [9.116, 4.86, 10.243], [4.723, 3.605, 8.883], [5.689, 5.434, 10.485], [4.98, 0.83, 9.542], [10.488, 4.592, 6.579], [1.016, 7.548, 5.168], [10.117, 3.764, 9.542], [3.54, 8.05, 5.796], [9.413, 3.357, 6.722], [6.041, 6.116, 11.906], [0.08, 9.428, 13.102], [0.295, 0.471, 7.781], [0.228, 2.786, 10.689], [10.304, 8.426, 5.837], [5.039, 7.376, 11.88], [1.853, 0.997, 5.742], [1.362, 6.474, 12.133], [7.681, 6.196, 12.0], [1.631, 2.134, 11.215], [6.536, 9.593, 16.112], [0.081, 10.055, 11.547], [9.912, 2.078, 5.855], [6.963, 6.157, 5.799], [6.91, 3.054, 10.129], [0.854, 4.661, 9.034], [3.625, 4.202, 5.9], [1.872, 6.428, 7.299], [2.365, 7.741, 11.898], [7.766, 8.599, 9.064], [3.853, 8.997, 10.156], [6.079, 4.253, 9.473], [1.332, 0.6, 11.59], [3.558, 1.579, 7.669], [3.666, 2.724, 5.21], [2.836, 2.293, 10.157], [5.0, 9.711, 9.274], [1.174, -0.068, 15.393], [4.324, 0.111, 5.595], [2.386, 6.914, 5.816], [5.187, 4.408, 6.267], [7.48, 7.823, 7.702], [8.935, 6.332, 10.956], [4.714, 9.126, 6.14], [2.556, 3.998, 7.123], [0.267, 7.997, 15.338], [10.486, 9.527, 14.766], [7.919, 10.263, 16.576], [3.899, 0.19, 15.402], [6.7, 4.818, 6.644], [1.29, 4.928, 7.535], [1.918, 5.107, 11.453], [8.727, 9.836, 8.729], [6.397, 5.334, 24.346], [1.147, 8.088, 22.585], [2.508, 8.111, 18.956], [1.138, 5.361, 22.394], [1.344, 6.159, 13.726], [7.459, 5.468, 16.019], [8.629, 7.505, 19.94], [4.651, 8.09, 22.574], [4.649, 0.115, 22.389], [6.397, 0.084, 24.341], [6.28, 9.458, 20.666], [2.894, 5.336, 24.34], [9.899, 9.208, 22.883], [8.145, 1.371, 23.978], [2.894, 4.084, 20.778], [8.146, 6.62, 23.976], [1.164, 0.216, 20.316], [2.972, 1.257, 20.512], [1.285, 9.862, 18.504], [4.647, 1.373, 23.972], [4.645, 2.839, 22.583], [2.58, -0.077, 16.936], [6.223, 6.474, 19.869], [9.896, 7.773, 24.41], [2.563, 1.922, 17.319], [5.35, 9.469, 14.447], [6.394, 7.776, 24.397], [4.793, 5.285, 20.266], [4.646, 6.625, 23.967], [4.975, 1.544, 19.079], [6.394, 2.525, 24.407], [9.939, 9.727, 20.742], [1.142, 2.836, 22.582], [9.894, 5.331, 24.346], [8.153, 8.085, 22.585], [7.926, 5.464, 20.196], [9.892, 3.955, 22.876], [9.893, 2.523, 24.403], [2.79, 5.344, 15.936], [7.691, 1.192, 19.541], [6.599, 2.455, 18.36], [2.893, 3.956, 22.876], [4.674, 3.997, 18.702], [2.9, 7.775, 24.397], [8.123, 9.804, 19.927], [9.9, 0.083, 24.355], [4.545, -0.058, 20.175], [0.811, 7.068, 19.183], [2.894, 2.524, 24.403], [2.9, 9.208, 22.872], [8.152, 0.109, 22.398], [4.648, 5.36, 22.39], [7.736, 1.352, 16.909], [1.145, 1.372, 23.975], [2.901, 0.084, 24.339], [3.206, 6.526, 19.92], [6.458, 4.07, 20.784], [5.877, 2.956, 16.452], [3.064, 2.758, 19.172], [6.397, 3.956, 22.877], [8.143, 2.832, 22.583], [1.144, 6.622, 23.974], [8.528, 6.825, 18.66], [1.68, 4.29, 18.578], [8.144, 5.359, 22.394], [1.27, 5.399, 20.178], [6.089, 0.82, 13.761], [3.922, 9.667, 18.398], [1.142, 0.113, 22.394], [8.862, 3.012, 13.591], [6.403, 9.208, 22.872], [2.421, 7.129, 15.252], [3.686, 4.778, 12.398], [7.291, 7.024, 14.819], [2.797, 9.252, 20.704], [9.044, 10.055, 15.339], [9.915, 4.646, 20.634], [7.247, 2.669, 14.914], [3.045, 1.266, 13.887], [7.858, 3.076, 11.863], [10.325, 6.727, 11.666], [1.155, 3.537, 16.603], [4.48, 4.335, 16.19], [0.46, 3.863, 13.967], [9.929, 7.598, 17.277], [2.12, 2.718, 12.699], [0.824, 1.988, 19.562], [9.601, 2.8, 19.008], [4.088, 9.679, 12.71], [8.492, 9.534, 17.93], [4.102, 7.806, 14.676], [7.964, 4.014, 18.572], [7.59, 0.225, 12.571], [6.896, 8.504, 13.57], [9.305, 4.707, 16.168], [2.458, 8.179, 16.928]]}, "run_times": ["melt and quench of 2 cells with the learned potential PET-MAD, 64 runs (168 atoms): 2,185 to 7,542 s each on 4 vCPUs (AMD EPYC, Intel Xeon).", "r²SCAN relaxation, 117 runs (168 atoms): 182 to 1,627 s each on 16 vCPUs (AMD EPYC, Intel Xeon).", "HSE06 single point, 3 runs (168 atoms): 560 to 1,955 s each on 16 vCPUs (AMD EPYC, Intel Xeon)."]}